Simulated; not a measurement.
{"formula": "Cu2MgSnSe4", "space_group": "I-42m", "property": "phonon spectrum", "method": {"name": "harmonic phonons by finite displacements in r²SCAN", "program": "The DFT code for the forces and phonopy 4.13 for the interpolation, with our own scripts for the force constants and sums", "known_error": "In our tests of r²SCAN on insulators without moments, the highest optical frequency at Γ, without any longitudinal shift, was typically 1.3% from the measured one (91 crystals) and the entropy at 298 K 1.2% (62), with nine in ten within about 6 and 4%, but one soft polar mode was 30% too low."}, "notes": ["The force constants are from frozen waves at 4 distinct wavevectors, on a superlattice that is at least 11 Å across.", "The sums over the modes are given whether or not the crystal survives to each temperature, and leave out anharmonicity and thermal expansion.", "An instability between the calculated wavevectors could be missed, as could a weak one to a uniform strain.", "The Debye temperature is that of a Debye spectrum with the same mean frequency, and can lie far from the usual one, which rests on the sound waves.", "The dispersion's lines are in the reciprocal axes of the conventional cell, and run from Γ up to the wave that doubles the primitive cell. A point with * is interpolated, which is least sure for the lowest branches, and can make a real mode imaginary. Without the LO–TO splitting, its longitudinal modes may be too low at ζ = 0, and any interpolated point is less sure.", "Wavevectors q are in the reciprocal axes of the conventional cell.", "The values leave out spin–orbit coupling.", "The remaining notes are on the crystal's structure and ground state.", "r²SCAN puts Cu's and Ag's filled d levels too high, so such a compound's gap is typically 0.6 to 1.1 eV too narrow, and can close."], "caution": "Some of these results are doubtful; see the notes after them.", "values": {"has_imaginary_modes": false, "highest_frequency_cm-1": 302, "optical_frequencies_at_gamma_cm-1": [57, 57, 62, 85, 85, 88, 138, 155, 155, 167, 169, 177, 177, 182, 191, 219, 219, 226, 265, 265, 296], "frequencies_at_zone_boundary_cm-1": {"q = (1/2, 1/2, 0)": [41, 46, 47, 49, 51, 62, 72, 81, 128, 132, 138, 145, 172, 177, 179, 183, 184, 188, 219, 219, 231, 266, 268, 297], "q = (0, 0, 1)": [44, 44, 51, 59, 59, 69, 73, 73, 102, 106, 157, 157, 169, 179, 179, 180, 181, 188, 220, 220, 232, 268, 268, 302], "q = (1/2, 0, 1/2)": [46, 56, 58, 62, 69, 70, 82, 92, 104, 126, 139, 143, 163, 173, 178, 182, 187, 188, 222, 222, 228, 271, 278, 284]}, "dispersion_cm-1": {"(ζ, 0, 0)": {"ζ = 0": [0, 0, 0, 57, 57, 62, 85, 85, 88, 138, 155, 155, 167, 169, 177, 177, 182, 191, 219, 219, 226, 265, 265, 296], "ζ = 1/4*": [29, 38, 52, 61, 62, 68, 74, 83, 96, 139, 146, 147, 166, 173, 178, 178, 182, 191, 220, 222, 224, 267, 271, 290], "ζ = 1/2*": [49, 55, 58, 60, 70, 74, 77, 94, 103, 128, 135, 145, 163, 174, 178, 181, 186, 189, 221, 225, 227, 270, 278, 284], "ζ = 3/4*": [49, 53, 53, 61, 66, 67, 77, 81, 108, 111, 145, 154, 166, 178, 179, 181, 183, 184, 221, 225, 230, 268, 274, 294], "ζ = 1": [44, 44, 51, 59, 59, 69, 73, 73, 102, 106, 157, 157, 169, 179, 179, 180, 181, 188, 220, 220, 232, 268, 268, 302]}, "(ζ, ζ, 0)": {"ζ = 0": [0, 0, 0, 57, 57, 62, 85, 85, 88, 138, 155, 155, 167, 169, 177, 177, 182, 191, 219, 219, 226, 265, 265, 296], "ζ = 1/8*": [21, 22, 42, 58, 62, 64, 77, 82, 94, 139, 150, 151, 168, 170, 177, 179, 181, 191, 219, 221, 225, 266, 268, 293], "ζ = 1/4*": [35, 44, 56, 62, 64, 70, 72, 74, 101, 140, 142, 145, 168, 174, 178, 179, 185, 189, 219, 223, 225, 268, 272, 290], "ζ = 3/8*": [42, 51, 53, 56, 58, 63, 66, 81, 117, 136, 139, 145, 170, 176, 179, 182, 186, 187, 220, 221, 229, 268, 269, 294], "ζ = 1/2": [41, 46, 47, 49, 51, 62, 72, 81, 128, 132, 138, 145, 172, 177, 179, 183, 184, 188, 219, 219, 231, 266, 268, 297]}, "(0, 0, ζ)": {"ζ = 0": [0, 0, 0, 57, 57, 62, 85, 85, 88, 138, 155, 155, 167, 169, 177, 177, 182, 191, 219, 219, 226, 265, 265, 296], "ζ = 1/4*": [16, 16, 29, 58, 58, 61, 83, 83, 86, 137, 156, 156, 168, 170, 177, 177, 181, 190, 219, 219, 228, 265, 265, 297], "ζ = 1/2*": [30, 30, 57, 57, 58, 58, 79, 79, 80, 131, 156, 156, 170, 171, 178, 178, 182, 188, 220, 220, 230, 266, 266, 299], "ζ = 3/4*": [40, 40, 53, 59, 59, 71, 75, 75, 85, 120, 157, 157, 169, 176, 178, 178, 185, 186, 220, 220, 232, 267, 267, 301], "ζ = 1": [44, 44, 51, 59, 59, 69, 73, 73, 102, 106, 157, 157, 169, 179, 179, 180, 181, 188, 220, 220, 232, 268, 268, 302]}}, "density_of_states": {"bin_width_cm-1": 20, "percent_of_modes": [0, 2, 13, 15, 4, 2, 7, 6, 14, 11, 2, 11, 0, 8, 4, 0]}, "mean_frequency_cm-1": 150, "mean_frequency_by_element_cm-1": {"Cu": 113, "Mg": 240, "Sn": 138, "Se": 149}, "debye_temperature_of_the_mean_frequency_K": 287, "widest_gap_cm-1": 33, "branch_groups": [{"branches": 18, "range_cm-1": [0, 191], "kinetic_energy_percent": {"Se": 54, "Cu": 33}}, {"branches": 3, "range_cm-1": [219, 232], "kinetic_energy_percent": {"Se": 58, "Sn": 41}}, {"branches": 3, "range_cm-1": [265, 302], "kinetic_energy_percent": {"Mg": 79, "Se": 20}}], "zero_point_energy_meV_per_atom": 27.8, "vibrational_free_energy_meV_per_atom": {"50 K": 27, "100 K": 22, "200 K": -1, "298 K": -35, "600 K": -183, "1000 K": -438}, "vibrational_entropy_J_per_K_mol_atoms": {"50 K": 5.7, "100 K": 14.7, "200 K": 28.5, "298 K": 37.7, "600 K": 54.6, "1000 K": 67.3}, "isochoric_heat_capacity_J_per_K_mol_atoms": {"50 K": 9.1, "100 K": 16.9, "200 K": 22.3, "298 K": 23.7, "600 K": 24.6, "1000 K": 24.8}, "isochoric_specific_heat_at_298_K_J_per_g_K": 0.323, "mean_on_site_force_constant_N_per_m": {"Cu": 58, "Mg": 91, "Sn": 175, "Se": 123}, "rms_displacement_along_one_axis_at_298_K_Å": {"Cu": 0.143, "Mg": 0.123, "Sn": 0.104, "Se": 0.11}, "rms_displacement_along_one_axis_at_0_K_Å": {"Cu": 0.055, "Mg": 0.061, "Sn": 0.039, "Se": 0.044}, "rms_displacement_by_axis_at_298_K_Å": {"Cu": {"c": 0.15, "perpendicular to c": 0.139}, "Mg": {"c": 0.131, "perpendicular to c": 0.119}, "Sn": {"c": 0.103, "perpendicular to c": 0.104}, "Se": {"c": 0.109, "perpendicular to c": 0.11}}}, "structure": {"cell": {"a": 5.799, "c": 11.425}, "sites": [["Cu", "4d", 0, 0.5, 0.25], ["Mg", "2a", 0, 0, 0], ["Sn", "2b", 0, 0, 0.5], ["Se", "8i", 0.2505, 0.2505, 0.1373]], "relaxed_in": "r²SCAN", "starting_structure": "a calculated one from the Open Quantum Materials Database"}, "ground_state": {"method": "r²SCAN", "program": "dft", "energy_above_hull_meV_per_atom": 20, "magnetic_order": "none"}, "notes_on_the_results": {"notes": ["With so small a gap the electrons are smeared by 0.15 eV, as a metal's are, which can put some of them across it.", "The band gap in r²SCAN is too small for Born charges, so the LO–TO splitting is left out near Γ, and the top of each band of modes may be too low. So may the highest frequency, and any gap between the bands may be too wide or not be real.", "The zone's boundary is listed only where a wave doubles the cell. The softest mode there has 54% of its kinetic energy on Cu and 46% on Se, and moves the atoms mostly perpendicular to c. Cu moves furthest."]}, "run_times": {"this_property": ["r²SCAN single point (8 atoms, 576 k-points): 32 s on 4 vCPUs (AMD EPYC).", "r²SCAN single point, 34 runs: from 25 s (8 atoms, 576 k-points) to 70 s (16 atoms, 288 k-points) on 16 vCPUs (AMD EPYC), summing to 29 min.", "phonopy, phonon spectrum and thermal properties from given force constants (8 atoms): 1 s on 4 vCPUs (AMD EPYC).", "phonopy, phonon density of states from given force constants (8 atoms): 1 s on 4 vCPUs (AMD EPYC).", "phonopy, phonon dispersion from given force constants (8 atoms): 1 s on 4 vCPUs (AMD EPYC).", "Together these used 7.8 vCPU-hours."]}}